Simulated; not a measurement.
{"formula": "PbS", "space_group": "Pnma", "property": "surface energy and band edges", "of": {"face": "(1 0 0)", "termination": "S, with Pb at 0.21 Å beneath it as cut"}, "method": {"name": "r²SCAN+rVV10 on a slab, with HSE06 for the band edges that are marked so", "program": "dft", "known_error": "In our tests on ten faces, ionisation energies were on average 0.4 eV off in HSE06 and 0.8 in r²SCAN, and up to 1.1 and 1.7 too low (MgO), and seven faces' affinities 0.3 and 0.4 eV off on average, and up to 0.9 and 1.2; the surface energy is untested."}, "notes": ["The band edges are the crystal's own, and leave out the face's states in the gap.", "Layers, chains or molecules can stay where the learned potential left them, with forces under the limit, so the outer atoms' moves are unsure.", "The cut breaks 11.2 Pb–S (2.73 Å) bonds per nm², for the two new faces together.", "The slab is bare and stoichiometric. A learned potential (PET-OMat) chose its cut and starting positions, from which r²SCAN+rVV10 relaxed it, with its middle held. A reconstruction may have been missed.", "The remaining notes are on the crystal's structure and ground state.", "Without spin–orbit coupling, the gap in r²SCAN+rVV10 of a compound of Pb, Bi or Po can be far wider than the real one, as it is in PbTe and Bi₂Te₃.", "With spin–orbit coupling a gap in r²SCAN+rVV10 is usually too narrow, so it needn't be nearer the real one than the gap without."], "caution": "Some of these results are doubtful; see the notes after them.", "structure": {"cell": {"a": 11.773, "b": 4.202, "c": 4.236}, "sites": [["Pb", "4c", 0.1254, 0.25, 0.137], ["S", "4c", 0.3566, 0.25, 0.0793]], "relaxed_in": "r²SCAN+rVV10", "starting_structure": "a calculated one from the Materials Project", "slab": {"atoms": 16, "thickness_A": 23.5, "surface_cell": {"a": 4.2, "b": 4.24, "gamma": 90.0}}}, "values": {"surface_energy_J_per_m2": 0.49, "ionisation_energy_eV": 5.1, "electron_affinity_eV": 3.66, "ionisation_energy_hse06_eV": 5.23, "electron_affinity_hse06_eV": 3.54, "gap_at_face_eV": 0.9, "filled_surface_states_above_valence_top_eV": 0.4, "empty_surface_states_below_conduction_bottom_eV": 0.13, "tensile_surface_stress_averaged_over_directions_N_per_m": 0.8, "outer_atoms_move_out_from_slab_middle_A": {"S": -0.19}}, "measured": ["Measured on PbS (Fm-3m): electron affinity 4.6 eV (300 K).", "Measured on PbS (Fm-3m): ionisation energy 5 eV (photoemission threshold)."], "ground_state": {"method": "r²SCAN+rVV10", "program": "dft", "energy_above_hull_meV_per_atom": 14, "magnetic_order": "none"}, "notes_on_the_results": {"notes": ["Relaxing moves S atoms by up to 1.5 Å, so the values are of a face that has rearranged, and may no longer end as it was cut.", "The surface energy isn't converged with thickness: a thinner slab gives 0.27 J/m².", "The surface stress isn't converged with thickness: a thinner slab gives 0.3 N/m.", "The values leave out spin–orbit coupling, which takes the crystal's gap from 1.43 to 1.04 eV, and can move both band edges.", "The remaining notes are on the crystal's structure and ground state.", "Started from a learned potential's guess instead, DFT relaxes the crystal into another form, with space group Fm-3m and 26.22 Å³ per atom, which is 14 meV per atom lower.", "The crystal lies 14 meV per atom above another structure of this formula, a measured one (COD 9013402) in space group Fm-3m."]}, "run_times": {"this_property": ["The learned potential PET-OMat, first guess at the structure, which DFT may not use (8 atoms): 7 s on 4 vCPUs (AMD EPYC).", "The learned potential PET-OMat, screening and relaxations of candidate slabs, 3 runs (at most 128 atoms): from 18 s (1 face) to 2.4 min (13 faces) on 16 vCPUs (AMD EPYC), summing to 3.2 min.", "r²SCAN+rVV10 relaxation in a fixed cell (8 atoms, 16 k-points, cell with vacuum, 11 steps): 26 s on 4 vCPUs (AMD EPYC).", "r²SCAN+rVV10 relaxation in a fixed cell, 6 runs (cell with vacuum): from 15 s (16 atoms, 16 k-points, 7 steps) to 43 s (48 atoms, 6 k-points, 9 steps) on 16 vCPUs (AMD EPYC), summing to 3.5 min.", "r²SCAN+rVV10 single point, 6 runs: from 5 s (8 atoms, 75 k-points) to 19 s (16 atoms, 25 k-points, cell with vacuum) on 4 vCPUs (AMD EPYC), summing to 53 s.", "r²SCAN+rVV10 single point, 7 runs (cell with vacuum): from 9 s (24 atoms, 10 k-points) to 28 s (48 atoms, 8 k-points) on 16 vCPUs, summing to 2.0 min.", "r²SCAN+rVV10 single point with band energies, 3 runs (cell with vacuum): from 19 s (16 atoms, 25 k-points, bands at 39 k-points) to 41 s (48 atoms, 8 k-points, bands at 18 k-points) on 16 vCPUs (AMD EPYC), summing to 1.7 min.", "r²SCAN+rVV10 single point with band energies, 2 runs (8 atoms, bands at 1 k-point): 6 s (36 k-points) and 7 s (96 k-points) on 4 vCPUs (AMD EPYC).", "HSE06 single point with band energies (8 atoms, 96 k-points, bands at 9 k-points): 38 s on 16 vCPUs (Intel Xeon).", "HSE06 single point, 3 runs (cell with vacuum): from 21 s (8 atoms, 9 k-points) to 14 min (32 atoms, 6 k-points) on 16 vCPUs (AMD EPYC), summing to 25 min.", "Together these used 9.8 vCPU-hours.", "These runs were for 4 cuts of its faces together."]}}